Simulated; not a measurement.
{"formula": "RbScAs2O7", "space_group": "P2_1/c", "property": "elastic stiffness", "method": {"name": "r²SCAN, from the stresses under small strains with the atoms relaxed, at 0 K", "program": "dft", "known_error": "In our tests of r²SCAN on semiconductors and insulators without moments, the bulk modulus was typically 6% from the measured one (167 crystals), and the shear modulus 4%, mostly too high (57)."}, "notes": ["The remaining notes are on the crystal's structure and ground state.", "The gap in r²SCAN is typically 20 to 30% too narrow, by our tests."], "caution": "Some of these results are doubtful; see the notes after them.", "structure": {"cell": {"a": 7.838, "b": 10.666, "c": 8.811, "beta": 106.53}, "sites": [["Rb", "4e", 0.1701, 0.1781, 0.0502], ["Sc", "4e", 0.2353, 0.5991, 0.2654], ["As", "4e", 0.1375, 0.5931, 0.8355], ["As", "4e", 0.4422, 0.6383, 0.6922], ["O", "4e", 0.0007, 0.0114, 0.2221], ["O", "4e", 0.086, 0.7353, 0.756], ["O", "4e", 0.1464, 0.5887, 0.0244], ["O", "4e", 0.3074, 0.6087, 0.5127], ["O", "4e", 0.3507, 0.5521, 0.8221], ["O", "4e", 0.3534, 0.0808, 0.7782], ["O", "4e", 0.4523, 0.7124, 0.2523]], "relaxed_in": "r²SCAN", "starting_structure": "a measured one from the Crystallography Open Database"}, "values": {"bulk_modulus_GPa": null, "shear_modulus_GPa": null, "young_modulus_GPa": null, "poisson_ratio": null, "elastically_stable": null, "elastic_constants_GPa": null, "density_g_per_cm3": 3.69}, "ground_state": {"method": "r²SCAN", "program": "dft", "energy_above_hull_meV_per_atom": 0, "magnetic_order": "none"}, "notes_on_the_results": {"notes": ["A strain of about 1% moves atoms by up to 0.42 Å, too far for the stresses to be taken as linear in it, so there are no reliable elastic constants. The crystal is very soft along that motion, or unstable. Atoms of the site O3, counting that element's sites in the structure's order, move furthest, one of them roughly along [1−10], under the strain ε₂ = −1%, ε₄ = +1.5% (x along a and y in the plane of a and b).", "A linear fit to the stresses all the same gives, in GPa, C₁₁ = 55.5, C₁₂ = 22.0, C₁₃ = 22.0, C₂₂ = 64.6, C₂₃ = 11.9, C₃₃ = 107, C₄₄ = 10.1, C₅₅ = 19.6, C₆₆ = 45.9, C₁₅ = 0.5, C₂₅ = 11.8, C₃₅ = 1.5, C₄₆ = 2.8 (atoms relaxed under strains of about 1%, x along a and y in the plane of a and b). Hill's mean of those gives a bulk modulus of 36.1 GPa and a shear modulus of 22.6 GPa. These numbers may be far off, and don't count as results."]}, "run_times": {"this_property": ["r²SCAN relaxation in a fixed cell for the elastic constants, 8 runs (44 atoms, 36 k-points): from 36 s (8 steps) to 3.1 min (11 steps) on 16 vCPUs, summing to 13 min."]}}